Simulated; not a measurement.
{"material": "amorphous SiO₂/largely crystalline HfO₂ with an oxide layer of P", "family": "dipole layers between amorphous silica and largely crystalline hafnia", "design": {"dopant": "P", "codopant": null, "share": 50}, "added_cations_1e14_per_cm2": {"P": 7.26}, "method": "Learned potentials made this structure. NEP89 quenched the two films, and PET-MAD relaxed them, and then, with every mass set to 25 u, melted the middle of the stack at 5000 K, held it at 3200 K for 4.5 ps, cooled it to 1400 K in 9 ps and then to 100 K, and relaxed it. r²SCAN at 500 eV (PAW, Γ point, dipole correction) then relaxed it for up to 12 steps, towards 0.12 eV/Å. Atoms tagged 0 stayed where the potentials put them, and those tagged 2 moved as one body. The undoped stacks' and crystalline oxides' values were calculated beforehand in the DFT code, with the same PAW files. A threshold shift is the vacuum step of a blank, which is the same stack with a layer of HfO₂, less this stack's. In trials with P alone, no chain of bonds joined the silica to the hafnia in 3 of 16 cells. The shift of such a cell is that of two separate faces with the oxide between them, and not of a bonded gate stack.", "check_against_measurements": "This method missed its check: for six elements, differences between mean shifts were 0.32 V off, where 0.25 was allowed and predicting no change gives 0.44. That supports a large change's direction, and not its size. The other quantities are unchecked. No measured shift was compared for P.", "limits": "There is no silicon channel, gate metal or fixed charge, and the layer was put at the interface by hand. The potentials have no explicit long-range electrostatics. PET-MAD's energies favour large dipoles more than r²SCAN's do, so it probably exaggerates differences between layers. The slab's free faces can set its gap. The melt's height is fixed by an assumed volume for each oxide, which the added thickness mostly repeats.", "note": "This is one small glass. Its step scatters from glass to glass by 0.6 to 1.2 V, depending on the layer, so only the mean of many is a prediction. A state's shares are as the DFT code divides it among the atoms, and another division would give other shares.", "zero_of_the_shifts": "The blank only adds HfO₂ to HfO₂, which should shift nothing, yet its vacuum step lies 0.26 ± 0.05 V from that of the stack with no layer, for an unknown cause. So the zero of these shifts is unsure by about that much, and those from the blank were mostly more negative than the measured ones.", "threshold_shift_of_all_cells_V": {"mean": -0.386, "standard_error": 0.126, "cells": 123, "mean_from_the_stack_with_no_layer": -0.117}, "r2SCAN": {"vacuum_step_hafnia_less_silica_eV": -1.867, "slab_gap_eV": 3.569, "highest_filled_state_shares": {"O": 0.94, "Si": 0.0, "Hf": 0.01, "P": 0.04}, "lowest_empty_state_shares": {"O": 0.4, "Si": 0.0, "Hf": 0.59, "P": 0.01}, "threshold_shift_V": 0.722, "largest_force_left_eV_per_angstrom": 0.091, "dopants": {"P": {"effective_coordination_number": 3.85, "oxygen_bond_angstrom": 1.532, "share_of_its_oxygens_on_Si": 0.11, "share_of_its_oxygens_on_Hf": 0.67}}, "Si_O_Si_bridges": 47, "oxygens_on_one_Si": 3, "O_O_bonds": 0}, "structure_from_the_learned_potentials": {"cell_angstrom": [10.5, 10.5, 30.0], "elements": "O O O O O O O O O Si O O Si Si O Si Si Si O O O O O O O Si O O O O O Si O O O O O O O O O O Si Si Si O Si O O O Si O O O Si Si O O Si Si Si O Si O Si Si O O Si O Si Si O Hf O O Hf Hf Hf O O Hf Hf O O O O Hf O O O O Hf Hf Hf Hf Hf O O O O Hf Hf O O O Hf O Hf O O O Hf Hf O O Hf O O Hf O Hf O O O Hf Hf O O O O O O Hf O O O O O O O O O O P P O P O O O O P O O O P O P P O O O O P O O O O O O O", "tags": "0110111011010100010100100010011100100001110011011111110100010000010011112111221212211112112211111122211222221222112122222212122111112212221211111111111111111111111111111111", "positions_angstrom": [[2.528, 2.356, 7.624], [2.819, 8.221, 10.978], [9.373, 0.588, 10.168], [9.384, 2.866, 5.351], [2.823, 2.877, 11.977], [0.562, 4.301, 11.562], [6.204, 10.168, 16.881], [5.701, 1.542, 8.009], [4.808, 2.035, 10.484], [1.75, 7.924, 9.783], [9.777, 0.232, 5.621], [1.044, 6.582, 10.311], [1.121, 2.605, 8.398], [9.905, 0.81, 12.894], [4.651, 5.591, 5.081], [5.046, 5.304, 8.236], [5.757, 1.38, 6.396], [9.87, 9.624, 9.646], [10.267, 6.33, 7.437], [8.5, 1.479, 12.396], [6.161, 8.542, 7.739], [0.676, 4.146, 8.241], [5.172, 8.808, 12.175], [8.3, 8.687, 6.069], [2.06, 7.514, 8.222], [2.782, 2.344, 6.005], [3.491, 0.254, 11.755], [6.246, 7.569, 5.296], [6.214, 5.723, 7.204], [9.293, 8.509, 10.663], [0.969, 9.352, 9.676], [10.384, 5.69, 10.967], [2.756, 3.814, 5.317], [6.211, 10.37, 5.922], [7.32, 2.234, 10.031], [10.495, 1.789, 7.556], [9.468, 9.701, 8.075], [2.093, 6.323, 5.912], [4.251, 1.66, 5.783], [4.611, 9.323, 9.647], [1.29, 2.266, 9.944], [6.7, 7.878, 10.275], [6.706, 8.83, 6.242], [8.045, 3.649, 5.938], [3.995, 9.31, 11.17], [5.014, 2.056, 13.166], [3.29, 5.213, 5.9], [7.77, 8.339, 12.715], [0.604, 1.705, 12.338], [4.77, 6.655, 9.087], [4.008, 1.786, 11.833], [5.589, 4.035, 9.074], [6.951, 10.35, 11.101], [9.738, 6.572, 12.148], [1.117, 7.121, 6.951], [8.0, 1.047, 10.895], [1.428, 1.684, 5.356], [7.371, 4.934, 5.109], [9.78, 4.975, 8.203], [1.278, 2.853, 11.45], [6.162, 5.963, 5.598], [6.855, 2.518, 5.961], [9.676, 9.382, 6.505], [8.59, 4.231, 7.378], [10.389, 1.69, 5.925], [5.562, 8.086, 9.147], [3.717, 4.89, 7.43], [0.492, 8.458, 6.259], [6.707, 8.809, 11.609], [9.362, 5.256, 9.752], [5.859, 2.463, 9.343], [9.376, 8.204, 12.382], [3.509, 9.042, 24.919], [3.345, 3.628, 19.033], [9.572, 2.836, 19.803], [2.65, 7.681, 20.001], [1.76, 2.641, 24.488], [1.76, 7.89, 24.486], [0.36, 3.306, 18.448], [7.012, 6.601, 24.855], [2.185, 9.985, 19.163], [3.509, 5.226, 23.388], [5.26, 7.889, 24.487], [5.873, 8.36, 18.57], [9.94, 4.719, 17.264], [2.237, 3.751, 17.196], [7.047, 5.707, 21.085], [0.014, 10.476, 23.388], [1.959, 6.362, 17.686], [1.54, 4.566, 19.569], [0.008, 3.792, 24.912], [5.259, 9.356, 23.099], [1.924, 0.914, 20.603], [4.125, 9.143, 19.492], [5.332, 1.419, 20.839], [6.146, 1.494, 17.823], [5.194, 6.378, 20.683], [3.557, 5.342, 21.234], [0.011, 6.602, 24.855], [3.511, 1.352, 24.861], [1.761, 4.105, 23.097], [2.341, 4.677, 15.553], [1.294, 8.31, 18.386], [8.762, 9.36, 23.095], [1.762, 1.379, 22.907], [8.763, 6.631, 22.901], [8.76, 2.639, 24.481], [0.011, 9.044, 24.912], [8.623, 1.355, 20.708], [7.007, 3.79, 24.908], [5.257, 1.377, 22.901], [7.011, 1.35, 24.852], [8.848, 6.593, 20.589], [1.641, 6.157, 20.75], [5.26, 6.628, 22.903], [9.226, 6.8, 16.205], [5.258, 2.64, 24.482], [8.759, 4.109, 23.094], [8.766, 1.38, 22.899], [0.01, 5.225, 23.386], [1.763, 6.627, 22.903], [7.01, 10.474, 23.386], [0.161, 7.169, 19.63], [3.51, 3.793, 24.914], [4.863, 2.972, 18.027], [7.009, 5.226, 23.386], [3.51, 10.475, 23.392], [10.182, 9.544, 18.506], [8.139, 0.295, 18.951], [3.625, 2.542, 20.697], [1.838, 2.078, 19.005], [3.631, 10.477, 21.259], [1.763, 9.354, 23.095], [8.761, 7.892, 24.483], [6.983, 0.278, 21.371], [3.51, 6.6, 24.858], [0.01, 1.351, 24.858], [5.258, 4.107, 23.092], [10.493, 0.442, 21.147], [7.011, 9.042, 24.912], [3.827, 6.008, 16.152], [10.302, 5.435, 21.346], [5.114, 8.216, 20.895], [4.979, 0.442, 19.114], [10.305, 2.453, 15.28], [7.651, 3.548, 15.669], [7.6, 2.501, 16.719], [3.468, 6.6, 17.513], [3.946, 3.725, 14.653], [7.611, 4.969, 16.329], [9.002, 3.418, 14.903], [6.289, 7.691, 16.127], [5.044, 2.681, 14.593], [6.495, 3.533, 14.624], [0.97, 3.24, 14.747], [6.805, 2.285, 19.789], [0.045, 7.316, 15.363], [10.062, 9.75, 12.651], [6.474, 8.682, 17.181], [8.717, 9.379, 18.798], [0.921, 6.091, 15.056], [9.927, 7.927, 14.153], [3.525, 8.15, 17.626], [0.715, 8.276, 16.322], [8.798, 5.686, 17.178], [5.158, 1.704, 15.696], [9.986, 1.149, 14.535], [8.433, 8.531, 20.054], [10.343, 2.153, 16.746], [8.088, 8.733, 17.541], [4.259, 5.829, 18.654], [8.27, 6.078, 18.528]]}, "structure_after_r2SCAN": {"cell_angstrom": [10.5, 10.5, 30.0], "elements": "O O O O O O O O O Si O O Si Si O Si Si Si O O O O O O O Si O O O O O Si O O O O O O O O O O Si Si Si O Si O O O Si O O O Si Si O O Si Si Si O Si O Si Si O O Si O Si Si O Hf O O Hf Hf Hf O O Hf Hf O O O O Hf O O O O Hf Hf Hf Hf Hf O O O O Hf Hf O O O Hf O Hf O O O Hf Hf O O Hf O O Hf O Hf O O O Hf Hf O O O O O O Hf O O O O O O O O O O P P O P O O O O P O O O P O P P O O O O P O O O O O O O", "tags": "0110111011010100010100100010011100100001110011011111110100010000010011112111221212211112112211111122211222221222112122222212122111112212221211111111111111111111111111111111", "positions_angstrom": [[2.528, 2.356, 7.624], [2.787, 8.16, 10.973], [9.355, 0.565, 10.154], [9.384, 2.866, 5.351], [2.713, 2.881, 11.893], [0.437, 4.255, 11.561], [5.748, 10.266, 16.673], [5.701, 1.542, 8.009], [4.81, 2.046, 10.522], [1.713, 7.871, 9.784], [9.777, 0.232, 5.621], [1.017, 6.518, 10.304], [1.121, 2.605, 8.398], [9.813, 0.722, 12.837], [4.651, 5.591, 5.081], [5.046, 5.304, 8.236], [5.757, 1.38, 6.396], [9.839, 9.595, 9.642], [10.267, 6.33, 7.437], [8.414, 1.397, 12.341], [6.161, 8.542, 7.739], [0.676, 4.146, 8.241], [5.088, 8.903, 12.135], [8.3, 8.687, 6.069], [2.06, 7.514, 8.222], [2.782, 2.344, 6.005], [3.327, 0.254, 11.615], [6.246, 7.569, 5.296], [6.214, 5.723, 7.204], [9.195, 8.473, 10.605], [0.928, 9.295, 9.71], [10.323, 5.663, 10.955], [2.756, 3.814, 5.317], [6.211, 10.37, 5.922], [7.315, 2.254, 9.989], [10.495, 1.789, 7.556], [9.468, 9.701, 8.075], [2.093, 6.323, 5.912], [4.251, 1.66, 5.783], [4.524, 9.308, 9.588], [1.195, 2.218, 9.935], [6.596, 7.856, 10.272], [6.706, 8.83, 6.242], [8.045, 3.649, 5.938], [3.902, 9.315, 11.107], [4.694, 1.942, 13.229], [3.29, 5.213, 5.9], [7.665, 8.387, 12.652], [0.513, 1.672, 12.364], [4.719, 6.652, 9.062], [3.869, 1.767, 11.77], [5.566, 4.036, 9.082], [6.881, 10.35, 10.952], [9.677, 6.569, 12.119], [1.117, 7.121, 6.951], [7.956, 1.032, 10.82], [1.428, 1.684, 5.356], [7.371, 4.934, 5.109], [9.78, 4.975, 8.203], [1.158, 2.812, 11.434], [6.162, 5.963, 5.598], [6.855, 2.518, 5.961], [9.676, 9.382, 6.505], [8.59, 4.231, 7.378], [10.389, 1.69, 5.925], [5.499, 8.081, 9.114], [3.717, 4.89, 7.43], [0.492, 8.458, 6.259], [6.609, 8.851, 11.55], [9.312, 5.251, 9.733], [5.836, 2.466, 9.344], [9.261, 8.181, 12.328], [2.852, 8.775, 24.808], [2.681, 3.489, 19.151], [8.96, 2.619, 19.747], [2.084, 7.56, 20.01], [1.103, 2.374, 24.377], [1.103, 7.623, 24.375], [-0.256, 3.104, 18.411], [6.355, 6.334, 24.744], [1.633, 9.846, 19.04], [2.852, 4.959, 23.277], [4.603, 7.622, 24.376], [5.258, 8.392, 18.234], [9.49, 4.564, 17.132], [1.735, 3.591, 17.208], [6.439, 5.456, 20.963], [-0.644, 10.209, 23.276], [1.39, 6.196, 17.742], [0.841, 4.405, 19.516], [-0.649, 3.525, 24.801], [4.602, 9.089, 22.988], [1.309, 0.683, 20.533], [3.604, 8.976, 19.368], [4.705, 1.249, 20.742], [5.579, 1.469, 17.786], [4.59, 6.132, 20.63], [2.896, 5.047, 21.084], [-0.646, 6.335, 24.744], [2.854, 1.085, 24.75], [1.104, 3.838, 22.986], [1.838, 4.512, 15.568], [0.734, 8.197, 18.337], [8.105, 9.093, 22.984], [1.105, 1.112, 22.796], [8.106, 6.364, 22.789], [8.103, 2.372, 24.37], [-0.646, 8.776, 24.801], [7.99, 1.125, 20.624], [6.35, 3.523, 24.797], [4.6, 1.11, 22.79], [6.354, 1.083, 24.74], [8.225, 6.421, 20.471], [1.001, 6.02, 20.65], [4.603, 6.361, 22.792], [8.957, 6.817, 16.286], [4.601, 2.373, 24.371], [8.102, 3.842, 22.982], [8.108, 1.113, 22.788], [-0.648, 4.958, 23.275], [1.106, 6.36, 22.792], [6.353, 10.207, 23.275], [-0.439, 7.068, 19.603], [2.853, 3.526, 24.803], [4.29, 2.897, 18.261], [6.352, 4.958, 23.275], [2.853, 10.208, 23.281], [9.574, 9.358, 18.36], [7.544, 0.139, 18.829], [2.929, 2.274, 20.739], [1.217, 1.916, 18.995], [3.033, 10.22, 21.158], [1.106, 9.087, 22.984], [8.104, 7.625, 24.372], [6.323, 0.041, 21.263], [2.853, 6.333, 24.747], [-0.647, 1.084, 24.747], [4.6, 3.84, 22.981], [9.864, 0.172, 21.059], [6.354, 8.774, 24.8], [3.283, 5.869, 16.176], [9.654, 5.257, 21.239], [4.708, 7.975, 20.649], [4.407, 0.308, 19.0], [9.799, 2.277, 15.267], [7.163, 3.53, 15.631], [7.008, 2.688, 16.845], [2.891, 6.459, 17.517], [3.43, 3.678, 14.533], [7.296, 5.035, 16.041], [8.432, 3.101, 14.842], [5.692, 7.852, 15.753], [4.569, 2.686, 14.584], [5.988, 3.544, 14.617], [0.407, 3.175, 14.797], [6.253, 2.125, 19.816], [-0.269, 7.278, 15.328], [10.053, 9.671, 12.584], [5.898, 8.746, 16.885], [8.097, 9.216, 18.619], [0.528, 6.011, 15.025], [9.599, 7.9, 14.14], [2.906, 8.006, 17.584], [0.446, 8.245, 16.24], [8.417, 5.607, 17.06], [4.607, 1.826, 15.787], [9.725, 0.967, 14.485], [7.773, 8.336, 19.841], [9.753, 1.944, 16.724], [7.494, 8.647, 17.316], [3.719, 5.743, 18.647], [7.789, 5.904, 18.391]]}, "run_times": ["melt and quench of 2 cells with the learned potential PET-MAD, 64 runs (172 atoms): 2,562 to 6,478 s each on 4 vCPUs (AMD EPYC, Intel Xeon).", "r²SCAN relaxation, 127 runs (172 atoms): 106 to 929 s each on 16 vCPUs (AMD EPYC, Intel Xeon).", "HSE06 single point, 4 runs (172 atoms): 365 to 768 s each on 16 vCPUs (AMD EPYC, Intel Xeon)."]}